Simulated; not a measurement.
{"formula": "La2Pt4Al3Sn", "space_group": "P-4m2", "property": "electric field gradients and quadrupole couplings", "method": {"name": "r²SCAN", "program": "dft", "known_error": "These runs use's own PAW data, which differ from the ground state's."}, "notes": ["The gradients are for atoms at rest. Vzz is the tensor's principal value of largest size. A coupling is the size of eQVzz/h, for the isotope's tabulated quadrupole moment Q (Stone, IAEA, INDC(NDS)-0833, 2021). A site's number counts its element's sites in the structure's order.", "Spin–orbit coupling is left out, which can move the gradients at and beside Pt and Sn. In our tests it moved some heavy elements' by next to nothing, and Bi's in Bi₂Se₃ by over half."], "caution": "Some of these results are doubtful; see the notes after them.", "structure": {"cell": {"a": 4.43, "c": 10.33}, "sites": [["La", "2g", 0, 0.5, 0.2445], ["Pt", "1a", 0, 0, 0], ["Pt", "1b", 0.5, 0.5, 0], ["Pt", "2g", 0, 0.5, 0.642], ["Al", "1c", 0.5, 0.5, 0.5], ["Al", "2g", 0, 0.5, 0.8817], ["Sn", "1d", 0, 0, 0.5]], "relaxed_in": "r²SCAN", "starting_structure": "a calculated one from the Alexandria database"}, "values": {"sites": {"La": {"Vzz_1e21_V_per_m2": 7.45, "asymmetry": 0.27, "isotope": "139La", "quadrupole_coupling_size_MHz": 37.1, "highest_NQR_line_MHz": 7.9}, "Pt1": {"Vzz_1e21_V_per_m2": 13.5, "asymmetry": 0.0, "Vzz_axis": "along c"}, "Pt2": {"Vzz_1e21_V_per_m2": 12.9, "asymmetry": 0.0, "Vzz_axis": "along c"}, "Pt3": {"Vzz_1e21_V_per_m2": 7.4, "asymmetry": 0.64, "Vzz_axis": "at right angles to c"}, "Al1": {"Vzz_1e21_V_per_m2": -1.34, "asymmetry": 0.0, "isotope": "27Al", "quadrupole_coupling_size_MHz": 4.73, "highest_NQR_line_MHz": 1.42}, "Al2": {"Vzz_1e21_V_per_m2": -1.25, "asymmetry": 0.04, "isotope": "27Al", "quadrupole_coupling_size_MHz": 4.45, "highest_NQR_line_MHz": 1.33}, "Sn": {"Vzz_1e21_V_per_m2": -5.6, "asymmetry": 0.0}}}, "ground_state": {"method": "r²SCAN", "program": "dft", "energy_above_hull_meV_per_atom": 25, "magnetic_order": "none"}, "notes_on_the_results": {"notes": ["At Pt3, a coarser mesh of k-points changes the gradient by 7%.", "By Löwdin's projections in the DFT code, Pt1's d orbitals hold 9.07 electrons, and dxy + dx²−y² − (dxz + dyz)/2 − dz² is −0.04, with z along the axis of Vzz; Pt2's d orbitals hold 9.07 electrons, and dxy + dx²−y² − (dxz + dyz)/2 − dz² is −0.04, with z along the axis of Vzz; Pt3's d orbitals hold 9.03 electrons, and dxy + dx²−y² − (dxz + dyz)/2 − dz² is +0.01, with z along the axis of Vzz. These counts move charge from anions to cations, so they compare only between sites with like neighbours, and to about 0.03 electron. A positive imbalance makes Vzz more positive, but uneven p orbitals, which aren't counted, often outweigh it.", "The gradient at Pt1, Pt2 and Pt3 is what is left of large parts that cancel.", "At La, Al1, Al2 and Sn, a coarser mesh of k-points may change the gradient by up to a quarter, or by 0.04 × 10²¹ V/m² where it is small.", "We haven't compared a gradient at Pt1, Pt2 and Pt3 with measurement, so the known error doesn't cover it."]}, "run_times": {"this_property": ["r²SCAN single point with electric field gradients (10 atoms, 1,960 k-points): 2.5 min on 4 vCPUs (Intel Xeon).", "r²SCAN single point with electric field gradients on a coarser k-mesh as a check (10 atoms, 968 k-points): 38 s on 4 vCPUs (Intel Xeon).", "r²SCAN single point (10 atoms, 432 k-points): 45 s on 4 vCPUs (AMD EPYC).", "Together these used 15 vCPU-minutes."]}}